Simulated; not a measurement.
{"formula": "TmAs", "space_group": "Fm-3m", "property": "pair of antisites", "of": {"defect": "As and Tm on each other's sites", "charge": 0}, "method": {"name": "r²SCAN supercell, relaxed in a fixed cell", "program": "our DFT code", "known_error": "It wasn't checked against measurement; in our tests larger cells changed it by up to 0.52 eV, and may change it by more where the two atoms aren't neighbours or leave their sites."}, "notes": ["DFT relaxed at least one pair, and any others may have been relaxed only by a learned potential (PET-OMat).", "The remaining notes are on the crystal's structure and ground state.", "Tm is calculated as trivalent, with its 4f electrons held in the core, so their moment and levels are left out. Its PAW file is pslibrary's, regenerated with an added f projector that was set by agreement with VASP."], "caution": "Some of these results are doubtful; see the notes after them.", "structure": {"cell": {"a": 5.719}, "sites": [["Tm", "4a", 0, 0, 0], ["As", "4b", 0.5, 0.5, 0.5]], "relaxed_in": "r²SCAN", "starting_structure": "a measured one from the Crystallography Open Database"}, "values": {"energy_to_exchange_two_nearby_atoms_eV": null}, "ground_state": {"method": "r²SCAN", "program": "our DFT code", "energy_above_hull_meV_per_atom": 0, "magnetic_order_without_4f_moments": "none"}, "notes_on_the_results": {"notes": ["Its energy isn't settled. No pair that was calculated stays exchanged: on relaxing, an atom goes back to its own site."]}, "run_times": {"this_property": ["The learned potential PET-OMat, relaxations of a supercell with an antisite pair, 2 runs (54 atoms, 1 defect position): 20 to 35 s each on 16 vCPUs (AMD EPYC).", "Our DFT code, r²SCAN relaxation in a fixed cell, 2 runs (54 atoms, 16 k-points): 75 s (22 steps) and 91 s (16 steps) on 16 vCPUs (AMD EPYC).", "Our DFT code, r²SCAN single point, 2 runs (2 atoms): 3 s (432 k-points) and 4 s (15×15×15 k-mesh) on 4 vCPUs (AMD EPYC).", "Together these used 59 vCPU-minutes.", "Its runs, timed or not, include those on the perfect crystal."]}}